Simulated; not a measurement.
{"formula": "Li2SnSiS4", "space_group": "Cm", "property": "Bader charges", "method": {"name": "r²SCAN, with Bader's analysis of the density", "program": "our DFT code", "known_error": "In our tests on over 100 crystals, our DFT code's and VASP's mean charges of an element differed by 0.01 e in the median, and by about 0.3 e at most, in perchlorates, where our DFT code's match a calculation with all the electrons."}, "notes": ["Sites are numbered by element in the order of the structure's list, and are given only where an element's atoms differ by 0.05 e or more.", "A Bader charge is not an oxidation state: in a salt it's usually smaller, and in an alloy it also counts how the atoms share the space.", "Our own script averages the atoms' charges, and gives any maximum of the density on a bond between two like atoms of a non-metal or metalloid to those atoms.", "The values leave out spin–orbit coupling.", "The remaining notes are on the crystal's structure and ground state.", "The gap in r²SCAN is typically 20 to 30% too narrow, by our tests.", "With spin–orbit coupling a gap in r²SCAN is usually too narrow, so it needn't be nearer the real one than the gap without."], "values": {"mean_charges_e": {"Li": 0.89, "Sn": 1.09, "Si": 2.7, "S": -1.39}, "charges_of_unlike_sites_e": {"S1": -1.38, "S2": -1.35, "S3": -1.42}, "mean_basin_volumes_Å3": {"Li": 3.9, "Sn": 25.8, "Si": 5.7, "S": 32.2}}, "structure": {"cell": {"a": 8.253, "b": 9.085, "c": 5.903, "beta": 130.58}, "sites": [["Li", "4b", 0, 0.2468, 0], ["Sn", "2a", 0.0512, 0, 0.5317], ["Si", "2a", 0.4823, 0, 0.4746], ["S", "2a", 0.1551, 0, 0.0672], ["S", "2a", 0.4684, 0, 0.8252], ["S", "4b", 0.1441, 0.3087, 0.5107]], "relaxed_in": "r²SCAN", "starting_structure": "a calculated one from the Open Quantum Materials Database"}, "ground_state": {"method": "r²SCAN", "program": "our DFT code", "energy_above_hull_meV_per_atom": 13, "magnetic_order": "none"}, "run_times": {"this_property": ["Our DFT code, r²SCAN single point with Bader charges (8 atoms, 224 k-points): 27 s on 4 vCPUs (Intel Xeon)."]}}